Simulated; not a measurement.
{"formula": "Ca4LaS5", "space_group": "I4/mmm", "property": "optical response and colour of a metal", "method": {"name": "r²SCAN", "program": "dft", "known_error": "In our tests on 21 metals, its reflectance near 633 nm missed the measured one by 4 percentage points in the median, but by 19 to 28 in copper, TiN and AuAl₂, and in an earlier test by 38 in VN."}, "notes": ["The spectrum is that of independent particles, without local fields or spin–orbit coupling. The free electrons' damping isn't calculated, but taken as 0.1 eV. The transitions between bands are smeared by 0.1 eV, and their lifetimes, which would smooth peaks and dips, are left out.", "A reflectance is a flat surface's at normal incidence, and the colour is that of its mirror reflection in daylight. They and ε are means over polarisations. The film is free-standing and has that mean ε, and the sunlight is AM1.5G. The sphere is far smaller than the wavelength, and a value for a range is a mean over photon energy.", "r²SCAN misplaces the f levels of La, so the transitions from or to them are unreliable.", "The lowest plasmon is taken as the first energy at which ε₁ rises through zero with an ε₂ under 2, or under 5 if that zero is sharp. The strongest peak of energy loss can lie far higher."], "values": {"unscreened_plasma_energy_of_free_electrons_eV": 2.51, "least_unscreened_plasma_energy_over_polarisations_eV": 0.72, "polarisation_of_plasmon_and_onset": "across c", "lowest_plasmon_eV": 1.32, "interband_onset_eV": 3.7, "width_of_clear_window_above_plasmon_eV": 2.38, "reflectance_percent": {"450 nm": 13, "550 nm": 10, "633 nm": 9, "650 nm": 8}, "permittivity_at_633_nm": {"ε1": 3.2, "ε2": 0.78}, "interband_ε2": {"0.5 eV": 0.07, "0.75 eV": 3.2, "1 eV": 5.8, "1.25 eV": 1.5, "1.5 eV": 0.86, "2 eV": 0.75, "3 eV": 0.47, "5 eV": 4.3}, "colour_CIELAB": {"L*": 38, "a*": 0, "b*": -8, "C*": 8}, "sunlight_absorbed_by_an_opaque_piece_percent": 73, "daylight_through_a_10_nm_film_percent": 90, "width_of_hyperbolic_range_eV": 0.51, "absorption_of_a_small_sphere_in_water_um2_per_um3": {"400 to 700 nm": 3.0, "700 to 1350 nm": 19}, "mean_interband_ε2_from_800_to_2500_nm": 3.0}, "structure": {"cell": {"a": 4.061, "c": 28.744}, "sites": [["Ca", "4e", 0, 0, 0.201], ["Ca", "4e", 0, 0, 0.3981], ["La", "2a", 0, 0, 0], ["S", "2b", 0, 0, 0.5], ["S", "4e", 0, 0, 0.1022], ["S", "4e", 0, 0, 0.2996]], "relaxed_in": "r²SCAN", "starting_structure": "a calculated one from the Alexandria database"}, "ground_state": {"method": "r²SCAN", "program": "dft", "energy_above_hull_meV_per_atom": 28, "magnetic_order": "none"}, "notes_on_the_results": {"notes": ["The free electrons' plasma energy is 2.51 eV (3.0 across c and 0.7 along c). The plasmon is given for light polarised across c, where the crystal conducts best. With the transitions between bands, the lowest plasmon lies at 1.32 eV, where that polarisation's ε₁ rises through zero and ε₂, with the free electrons' part, is 0.45. By axis, the lowest plasmons are: 1.32 eV across c and none under 8 eV (a zero at 0.19 eV is too damped) along c.", "Up to 8 eV, the mean ε₂ of the transitions between bands has local peaks of 11 at 0.9 eV, 7.1 at 5.8 eV and 7.3 at 6.9 eV. For light polarised across c, the ε₂ of the transitions between bands first reaches 1 at 3.70 eV. It stays under 1 from the plasmon up to 3.70 eV, which is a clear window of 2.38 eV.", "Between 0.5 and 5 eV, a small sphere of it in water absorbs with its most prominent peak at 1.03 eV, where its cross-section for each volume is 84 μm² per μm³ and ε is −3.5 + 0.89i for the polarisation that absorbs most. The sphere's plasmon needs ε₁ near −3.5 and a small ε₂.", "From 0.3 eV, the lowest energy that is looked at, to 0.81 eV the crystal is hyperbolic: ε₁ is negative for one polarisation and positive for another, and in both larger in size than ε₂. The loss matters least at 0.72 eV, where ε is −12 + 2.4i across c and 25 + 4.7i along c. Its upper end is set by the positive ε₁, and just beyond it ε is 24 + 25i along c."]}, "run_times": {"this_property": ["r²SCAN single point with independent-particle optics (10 atoms, 256 k-points, 128-point k-mesh for the optics, 141 bands, k·p interpolation between the k-points): 83 s on 4 vCPUs (AMD EPYC)."]}}